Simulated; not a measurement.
{"reaction": "Hf(MeCp)2Me(OMe) + H2O → Hf(MeCp)2(OH)(OMe) + CH4", "what": "Exchange of Me in methoxo(methyl)bis(methylcyclopentadienyl)hafnium with H2O, in the gas", "ligands": {"MeCp": "methylcyclopentadienyl", "Me": "methyl", "OMe": "methoxo", "OH": "hydroxo"}, "about": "Each species is calculated as one uncharged molecule in vacuum, in its lowest form found, whatever its form in a real solid, liquid or vapour. Molecules are chosen to fill series, and some have never been made.", "series": ["Exchange of Me in Hf(MeCp)2Me(OMe) with a co-reactant, in the gas"], "method": {"program": "The DFT code, in Gaussian basis sets, with all electrons and scalar relativity (X2C).", "structures": "Shapes, conformers and spins were searched with the learned potential OrbMol-v2. The lowest few of each spin were then relaxed in PBE0-D3(BJ), which also gave the harmonic vibrations. That used x2c-TZVPPall on C and H, and the energies' basis on other atoms.", "energies": "Single points on those structures, each with a search for lower electronic states, in x2c-TZVPPall (quadruple zeta from K on) with added diffuse functions, and with no counterpoise correction. Open shells are unrestricted, and so is a singlet where that lowers it. Each species has the spin that is lowest in ωB97M-V, which is the main method. ωB97M(2) is a double hybrid.", "CCSD(T)": "On restricted Hartree–Fock orbitals, in x2c-TZVPPall, plus MP2's change on going to x2c-QZVPPall with added diffuse functions. Hf to Hg instead have cc-pwCVTZ-PP and cc-pwCVQZ-PP, with core potentials. The valence is correlated, with any shells just under it, and the rest is frozen. It isn't extrapolated to a complete basis.", "thermal_terms": "An ideal gas at 1 bar, of rigid rotors with PBE0-D3(BJ)'s unscaled harmonic vibrations. The entropy of modes under about 100 cm⁻¹ is damped by Grimme's formula. Only one conformer counts, so entropies and free energies of floppy molecules are rough. All the methods share these terms, and the spin–orbit shift.", "charges_and_bond_orders": "Intrinsic charges and spin populations come from the DFT code's own form of intrinsic atomic orbitals, and bond orders are Wiberg–Mayer indices in similar orbitals.", "spin_orbit_coupling": "Its shift is that of self-consistent two-component PBE0, in a triple-zeta basis with spin–orbit core potentials on heavy atoms. A light degenerate radical has its first-order lowering instead, and a free F, Cl or Br atom has its hydride's shift plus that lowering (an atom's from the DFT code's built-in PBE atom)."}, "check_against_measurements": "This reaction counts as unchecked, as the check had too few cases like it. On 30 measured exchange enthalpies (nearly all the mean, per ligand, of replacing all of a centre's halides, methyls or hydrides with HF or water), ωB97M-V is off by a mean of 5 kJ/mol (11%), and passes the marks that were set beforehand.", "check_of_the_search": "Of 139 random reactions that were searched again, with 2.5 times the effort and other random starts, 0 of 263 species and 2 of 32 saddles came out over 4 kJ/mol lower. The largest fall in a barrier was 41 kJ/mol (13%). The reaction enthalpies moved by a mean of 0.1 kJ/mol (0.04%). That leaves out 1 whose repeat hadn't ended.", "products_less_reactants": {"enthalpy_at_298_K_kJ_per_mol": {"ωB97M-V": -143.6, "PBE0-D3(BJ)": -138.5, "r²SCAN-D4": -152.3, "ωB97M(2)": -143.9, "CCSD(T)": -146.7}, "agreement": "The 5 values agree on its sign. They span 14 kJ/mol, or 10% of ωB97M-V's.", "its_parts_kJ_per_mol": {"ωB97M-V electronic energy": -144.7, "spin–orbit shift": 0.1, "PBE0-D3(BJ) zero-point energy": 1.8, "heating to 298 K": -0.7}, "PBE0-D3(BJ)_entropy_at_298_K_J_per_mol_K": -7, "ωB97M-V_Gibbs_energy_at_1_bar_kJ_per_mol": {"298 K": -141, "500 K": -139, "700 K": -136}, "D3(BJ)_dispersion's_part_of_PBE0's_value_kJ_per_mol": 6.9}, "barrier": {"path": "One step, in the reactant's spin, in which one molecule of the co-reactant binds to the centre, and passes a hydrogen to the leaving ligand's donor atom. No other mechanism was searched, and one may be faster. Any complex of the two reactants isn't calculated here. Where a Lewis acid meets a base such as NH3 or H2O, the barrier from their complex can be higher by 100 kJ/mol or more.", "search": "It's the lowest found in 40 tries with the learned potential OrbMol-v2, refined in PBE0-D3(BJ). Only the potential's own saddle, which lies close by, was followed downhill to both sides.", "check_against_measurements": "This kind of step is unchecked, as the check had no such case. A check on 9 measured activation energies (of β-hydride elimination from alkyls of B, Al and Ga, and of the decay of SiH4, Si2H6 and GeH4) missed its marks, as only 5 gave a saddle in PBE0. With ωB97M-V added for such saddles, 9 of the same cases give one, and ωB97M-V is off by a mean of 10 kJ/mol (6.3%), and most on Si2H6, whose saddle lies under its products. Its changes between like molecules are 83% off, and too few are clear for a verdict.", "from_the_separate_reactants_to_the_saddle_without_tunnelling": {"enthalpy_at_298_K_kJ_per_mol": {"ωB97M-V": 52.4, "PBE0-D3(BJ)": 49.4, "r²SCAN-D4": 39.4, "ωB97M(2)": 54.0, "CCSD(T)": 54.2}, "agreement": "The 5 values agree on its sign. They span 15 kJ/mol, or 28% of ωB97M-V's.", "its_parts_kJ_per_mol": {"ωB97M-V electronic energy": 57.9, "spin–orbit shift": 0.4, "PBE0-D3(BJ) zero-point energy": 0.4, "heating to 298 K": -6.3}, "PBE0-D3(BJ)_entropy_at_298_K_J_per_mol_K": -170, "ωB97M-V_Gibbs_energy_at_1_bar_kJ_per_mol": {"298 K": 103, "500 K": 137, "700 K": 169}, "D3(BJ)_dispersion's_part_of_PBE0's_value_kJ_per_mol": -14.4}, "saddle_in_PBE0-D3(BJ)": {"imaginary_wavenumber_cm⁻¹": 1013, "breaking": [{"bond": "O–H", "length_Å": 1.182, "order": 0.42}, {"bond": "Hf–C", "length_Å": 2.501, "order": 0.4}], "forming": [{"bond": "C–H", "length_Å": 1.425, "order": 0.38}, {"bond": "Hf–O", "length_Å": 2.325, "order": 0.37}], "moving_hydrogen's_intrinsic_charge_e": 0.3, "centre's_intrinsic_charge_e": 1.41, "atoms_Å": "Hf 0.000 0.000 0.000; C 2.457 -0.632 0.194; C 1.756 -1.506 1.060; C 1.868 -1.570 2.544; C 0.970 -2.346 0.243; C 1.164 -1.983 -1.101; C 2.098 -0.922 -1.132; H 3.171 0.115 0.503; H 0.898 -1.788 2.991; H 2.227 -0.626 2.956; H 2.570 -2.351 2.849; H 0.278 -3.090 0.603; H 0.681 -2.440 -1.952; H 2.455 -0.403 -2.007; C -0.551 2.445 -0.398; C 0.849 2.380 -0.248; C 1.867 2.724 -1.279; C 1.097 1.979 1.088; C -0.136 1.814 1.748; C -1.159 2.096 0.824; H -1.065 2.678 -1.317; H 1.533 2.408 -2.268; H 2.826 2.246 -1.069; H 2.040 3.803 -1.308; H 2.070 1.860 1.538; H -0.268 1.480 2.765; H -2.220 2.031 1.010; C -2.163 -0.658 -1.070; H -2.126 -1.701 -0.749; H -2.678 -0.647 -2.038; H -2.810 -0.107 -0.386; C -2.130 -0.724 2.256; O -0.996 -0.859 1.485; H -3.044 -0.911 1.676; H -2.223 0.281 2.695; H -2.117 -1.443 3.085; O -0.154 0.463 -2.273; H -1.120 -0.051 -1.827; H 0.258 -0.186 -2.843"}}, "rates": {"method": "Transition-state theory for this one path, with no tunnelling or recrossing, for a free precursor molecule in 100 Pa of the co-reactant. It's capped where the step or its reverse would outrun the collisions of hard spheres 5 Å across. Where the two bind by over about 90 kJ/mol, most of the precursor can be held as their complex, and reacts more slowly than this. It's the forward rate alone, in the high-pressure limit, so a small molecule at a reactor's pressure can be far slower, and a surface far faster. The rates aren't checked against measurements, and an error of 10 kJ/mol changes one 8-fold at 300 °C. The methods share their entropies, whose error can be tenfold too, and isn't in the spread.", "200 °C": {"log10_of_the_rate_per_s": {"ωB97M-V": -4.6, "PBE0-D3(BJ)": -4.3, "r²SCAN-D4": -3.2, "ωB97M(2)": -4.8, "CCSD(T)": -4.8}, "spread_across_methods_in_powers_of_ten": 1.6, "in_ωB97M-V": {"set_by": "the saddle", "ΔH_kJ_per_mol": 52, "log10_of_the_prefactor_of_exp(−ΔH/RT)_per_s": 1.2}}, "300 °C": {"log10_of_the_rate_per_s": {"ωB97M-V": -3.5, "PBE0-D3(BJ)": -3.2, "r²SCAN-D4": -2.3, "ωB97M(2)": -3.6, "CCSD(T)": -3.6}, "spread_across_methods_in_powers_of_ten": 1.3, "in_ωB97M-V": {"set_by": "the saddle", "ΔH_kJ_per_mol": 53, "log10_of_the_prefactor_of_exp(−ΔH/RT)_per_s": 1.4}}, "400 °C": {"log10_of_the_rate_per_s": {"ωB97M-V": -2.6, "PBE0-D3(BJ)": -2.4, "r²SCAN-D4": -1.6, "ωB97M(2)": -2.8, "CCSD(T)": -2.8}, "spread_across_methods_in_powers_of_ten": 1.1, "in_ωB97M-V": {"set_by": "the saddle", "ΔH_kJ_per_mol": 53, "log10_of_the_prefactor_of_exp(−ΔH/RT)_per_s": 1.5}}}, "species": [{"species": "Hf(MeCp)2Me(OMe)", "name": "methoxo(methyl)bis(methylcyclopentadienyl)hafnium", "formula": "C14H20HfO", "spin": "singlet", "starts_relaxed": {"by the learned potential": 32, "by DFT, until clearly higher": 2}, "in_PBE0-D3(BJ)": {"bonds_to_the_centre": [{"ligand": "MeCp", "count": 1, "binds": "by 5 of its 5 possible donor atoms", "distances_Å": {"Hf–C": [2.508, 2.51, 2.52, 2.522, 2.525]}, "sum_of_those_bonds'_orders": 1.16, "ligand's_intrinsic_charge_e": -0.29}, {"ligand": "MeCp", "count": 1, "binds": "by 5 of its 5 possible donor atoms", "distances_Å": {"Hf–C": [2.5, 2.523, 2.529, 2.535, 2.554]}, "sum_of_those_bonds'_orders": 1.14, "ligand's_intrinsic_charge_e": -0.3}, {"ligand": "Me", "count": 1, "distances_Å": {"Hf–C": 2.26}, "bond_order": 0.82, "relaxed_force_constant_N_per_m": 170, "ligand's_intrinsic_charge_e": -0.39}, {"ligand": "OMe", "count": 1, "distances_Å": {"Hf–O": 1.934}, "bond_order": 0.99, "relaxed_force_constant_N_per_m": 313, "ligand's_intrinsic_charge_e": -0.36}], "angles_degrees": {"C–Hf–MeCp": [104, 105], "C–Hf–O": [97], "MeCp–Hf–MeCp": [130], "MeCp–Hf–O": [107, 109]}, "centre's_charge_e": {"intrinsic": 1.33, "Bader": 2.29}, "dipole_moment_D": 2.04, "highest_filled_level_eV": -6.29, "orbital_gap_eV": 6.01, "zero_point_energy_kJ_per_mol": 790.4, "entropy_at_298_K_J_per_mol_K": 582, "strongest_harmonic_infrared_bands_[cm⁻¹,km/mol]": [[811, 141], [822, 84], [1224, 367], [2979, 123], [3051, 102]], "atoms_Å": "Hf 0.000 0.000 0.000; C 2.431 -0.615 0.109; C 1.762 -1.563 0.911; C 1.928 -1.745 2.382; C 0.950 -2.336 0.046; C 1.121 -1.867 -1.270; C 2.034 -0.794 -1.234; H 3.131 0.123 0.471; H 0.998 -2.056 2.857; H 2.259 -0.822 2.861; H 2.678 -2.512 2.593; H 0.292 -3.135 0.352; H 0.623 -2.244 -2.148; H 2.366 -0.215 -2.081; C 0.967 2.083 0.989; C -0.403 2.140 1.335; C -0.972 2.070 2.710; C -1.127 2.266 0.137; C -0.213 2.337 -0.942; C 1.083 2.240 -0.415; H 1.783 1.994 1.690; H -0.298 1.550 3.392; H -1.924 1.540 2.711; H -1.139 3.074 3.108; H -2.204 2.282 0.055; H -0.473 2.430 -1.985; H 2.003 2.256 -0.978; C -1.355 -0.337 -1.777; H -1.679 -1.383 -1.809; H -0.898 -0.114 -2.747; H -2.256 0.278 -1.695; C -1.746 -1.641 2.180; O -1.209 -0.683 1.346; H -1.254 -2.616 2.062; H -2.812 -1.782 1.966; H -1.654 -1.343 3.232"}}, {"species": "H2O", "name": "water", "formula": "H2O", "smiles": "O", "spin": "singlet"}, {"species": "Hf(MeCp)2(OH)(OMe)", "name": "hydroxo(methoxo)bis(methylcyclopentadienyl)hafnium", "formula": "C13H18HfO2", "spin": "singlet", "starts_relaxed": {"by the learned potential": 32, "by DFT, until clearly higher": 2}, "in_PBE0-D3(BJ)": {"bonds_to_the_centre": [{"ligand": "MeCp", "count": 1, "binds": "by 5 of its 5 possible donor atoms", "distances_Å": {"Hf–C": [2.501, 2.507, 2.524, 2.53, 2.581]}, "sum_of_those_bonds'_orders": 1.15, "ligand's_intrinsic_charge_e": -0.3}, {"ligand": "MeCp", "count": 1, "binds": "by 5 of its 5 possible donor atoms", "distances_Å": {"Hf–C": [2.519, 2.523, 2.526, 2.54, 2.58]}, "sum_of_those_bonds'_orders": 1.12, "ligand's_intrinsic_charge_e": -0.32}, {"ligand": "OH", "count": 1, "distances_Å": {"Hf–O": 1.985}, "bond_order": 0.91, "relaxed_force_constant_N_per_m": 279, "ligand's_intrinsic_charge_e": -0.42}, {"ligand": "OMe", "count": 1, "distances_Å": {"Hf–O": 1.955}, "bond_order": 0.92, "relaxed_force_constant_N_per_m": 265, "ligand's_intrinsic_charge_e": -0.39}], "angles_degrees": {"MeCp–Hf–MeCp": [130], "MeCp–Hf–O": [103, 104, 108], "O–Hf–O": [100]}, "centre's_charge_e": {"intrinsic": 1.43, "Bader": 2.41}, "dipole_moment_D": 0.89, "highest_filled_level_eV": -6.33, "orbital_gap_eV": 6.11, "zero_point_energy_kJ_per_mol": 731.4, "entropy_at_298_K_J_per_mol_K": 577, "strongest_harmonic_infrared_bands_[cm⁻¹,km/mol]": [[556, 215], [815, 189], [1207, 283], [2978, 129], [3050, 110]], "atoms_Å": "Hf 0.000 0.000 0.000; C 1.944 -0.216 1.595; C 1.221 0.886 2.095; C 1.699 2.291 2.187; C -0.043 0.404 2.497; C -0.077 -0.996 2.299; C 1.150 -1.382 1.738; H 2.952 -0.174 1.208; H 1.830 2.581 3.232; H 2.657 2.411 1.681; H 0.988 2.972 1.719; H -0.846 1.008 2.893; H -0.914 -1.646 2.505; H 1.438 -2.386 1.466; C -0.040 -0.187 -2.533; C -0.567 -1.414 -2.082; C -1.946 -1.921 -2.315; C 0.458 -2.069 -1.368; C 1.632 -1.276 -1.433; C 1.322 -0.111 -2.150; H -0.587 0.559 -3.090; H -2.675 -1.115 -2.243; H -2.215 -2.679 -1.580; H -2.024 -2.369 -3.309; H 0.367 -3.034 -0.892; H 2.589 -1.521 -1.000; H 1.993 0.711 -2.345; O 0.127 1.960 -0.288; H -0.013 2.363 -1.142; C -3.035 0.014 0.924; O -1.940 -0.216 0.112; H -3.913 -0.523 0.546; H -2.862 -0.321 1.956; H -3.286 1.082 0.962"}}, {"species": "CH4", "name": "methane", "formula": "CH4", "smiles": "C", "spin": "singlet"}], "run_times": ["search over shapes, conformers and spins, with the learned potential OrbMol-v2, 4 runs (3 to 36 atoms): 13 to 493 s each on 4 vCPUs (AMD EPYC).", "PBE0-D3(BJ) relaxations and vibrations, in the DFT code, 2 runs (34 to 36 atoms): 586 to 785 s each on 16 vCPUs (AMD EPYC).", "single points in four functionals, with PBE0's charges and bond orders, in the DFT code, 3 runs (34 to 39 atoms): 192 to 340 s each on 16 vCPUs (AMD EPYC).", "PBE0-D3(BJ) relaxations and vibrations, in the DFT code, 2 runs (3 to 5 atoms): 7 s each on 4 vCPUs (AMD EPYC).", "single points in four functionals, with PBE0's charges and bond orders, in the DFT code, 2 runs (3 to 5 atoms): 13 to 14 s each on 4 vCPUs (AMD EPYC).", "PBE0 single points without and with spin–orbit coupling, in the DFT code, 3 runs (34 to 39 atoms): 19 to 21 s each on 16 vCPUs (AMD EPYC).", "CCSD(T) in a triple-zeta basis, and MP2 in a quadruple-zeta one, in the DFT code, 3 runs (34 to 39 atoms): 115 to 232 s each on one H200.", "PBE0 single points without and with spin–orbit coupling, in the DFT code, 2 runs (3 to 5 atoms): 3 s each on 4 vCPUs (AMD EPYC).", "CCSD(T) in a triple-zeta basis, and MP2 in a quadruple-zeta one, in the DFT code, 2 runs (3 to 5 atoms): 3 to 5 s each on 4 vCPUs (AMD EPYC).", "search for the saddle point, with the learned potential OrbMol-v2 (39 atoms): 2,299 s on 4 vCPUs (AMD EPYC).", "PBE0-D3(BJ) saddle search and vibrations, in the DFT code (39 atoms): 464 s on 16 vCPUs (AMD EPYC)."]}